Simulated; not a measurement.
{"formula": "Ba2SrRuO6", "space_group": "I4/m", "property": "surface energy and work function", "of": {"face": "(1 0 1)", "terminations": ["half a plane of O, with Ba at 0.09 Å, O at 0.22 Å and O at 0.49 Å beneath it as cut", "half a plane of O, with Sr at 1.14 Å beneath it as cut"]}, "method": {"name": "r²SCAN on a slab", "program": "dft", "known_error": "In our r²SCAN tests on four faces of Fe and Ni, work functions were 0.25 to 1.0 eV too low, and Fe's mean surface energy matched measurement; other magnets' are untested."}, "notes": ["The slab was started in the crystal's magnetic order, and no other was tried at the face.", "The surface stress is rough: in our test on one face of a metal, it went from 0.8 to 1.9 N/m with the mesh and the thickness.", "The moments are sizes, for each element's outermost atoms, however deep those lie. Each is within a sphere whose radius is about 0.4 of its atom's shortest bond, so a change in that bond at the face changes the value by that alone.", "The cut leaves half of one plane on each side, and a face that ends in a whole plane can have very different values.", "The cut breaks 22.2 Ba–O (2.77 to 3.34 Å), 7.9 Sr–O (2.40 Å) and 1.6 Ru–O (1.90 Å) bonds per nm², for the two new faces together.", "The slab's two sides differ, so its energy and stress are their means, and any pair of numbers is in the order of the terminations.", "The slab is bare and stoichiometric. A learned potential (PET-OMat) chose its cut and starting positions, from which r²SCAN relaxed it, with its middle held. A reconstruction may have been missed, and no other thickness was tried.", "The remaining notes are on the crystal's structure and ground state.", "Without a U, r²SCAN can turn an insulating oxide or halide with moments into a metal.", "r²SCAN can give a metal moments that are too large, or that the real one lacks, and can choose the wrong order."], "caution": "Some of these results are doubtful; see the notes after them.", "values": {"mean_surface_energy_J_per_m2": 0.94, "work_function_eV": [3.88, 2.77], "mean_tensile_surface_stress_averaged_over_directions_N_per_m": 0.9, "outer_atoms_move_out_from_slab_middle_A": [{"O": -0.29}, {"O": -0.46}], "moment_within_spheres_of_topmost_atoms_μB": [{"Ru": 0.84}, {"Ru": 1.06}], "their_moment_within_spheres_in_the_crystal_μB": [{"Ru": 1.07}, {"Ru": 1.07}]}, "structure": {"cell": {"a": 5.974, "c": 8.695}, "sites": [["Ba", "4d", 0, 0.5, 0.25], ["Sr", "2a", 0, 0, 0], ["Ru", "2b", 0, 0, 0.5], ["O", "4e", 0, 0, 0.276], ["O", "8h", 0.2307, 0.3293, 0]], "relaxed_in": "r²SCAN", "starting_structure": "a guess, made by putting other elements into another crystal's structure, and relaxing or resizing it with learned potentials", "slab": {"atoms": 60, "thickness_A": 14.8, "surface_cell": {"a": 5.97, "b": 10.55, "gamma": 90.0}}}, "ground_state": {"method": "r²SCAN", "program": "dft", "energy_above_hull_meV_per_atom": 2, "magnetic_order": "ferromagnetic", "kind_of_order_is_decided_in_this_method": false}, "notes_on_the_results": {"notes": ["Relaxing moves O atoms by up to 1.5 Å, so the values are of a face that has rearranged, and may no longer end as it was cut.", "Another cut of this face gives 1.0 J/m², as the mean of its two sides.", "Another cut of this face gives 0.96 J/m².", "The remaining notes are on the crystal's structure and ground state.", "The magnetic order is undecided, since the lowest states are too close to rank with confidence.", "The Ru ions lie on a symmetry axis and, by a rough count from the net moment, may have their d level partly filled. Uniform strains that split it led to no clearly lower state, but no run started from a Jahn–Teller distortion that alternates from ion to ion. So r²SCAN could have missed a gap that needs such a distortion, or an order of the orbitals or charges.", "The ground state leaves out spin–orbit coupling, which is strong on Ru, and can change or remove the moments, and with them the order and any gap."]}, "run_times": {"this_property": ["The learned potential PET-OMat, first guess at the structure, which DFT may not use (10 atoms): 10 s on 4 vCPUs (AMD EPYC).", "The learned potential PET-OMat, screening and relaxations of candidate slabs, 3 runs (at most 96 atoms): from 72 s (1 face) to 6.1 min (12 faces) on 16 vCPUs (AMD EPYC), summing to 9.2 min.", "r²SCAN relaxation in a fixed cell, 5 runs (spin-polarised, cell with vacuum): from 59 s (30 atoms, 49 k-points, 5 steps) to 6.7 min (60 atoms, 28 k-points, 7 steps) on 16 vCPUs, summing to 15 min.", "r²SCAN single point, 10 runs (spin-polarised): from 56 s (10 atoms, 1,500 k-points) to 6.3 min (60 atoms, 60 k-points, cell with vacuum) on 16 vCPUs (AMD EPYC), summing to 24 min.", "Together these used 13 vCPU-hours.", "These runs were for 5 cuts of its faces together."]}}